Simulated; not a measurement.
{"fragment": "CH3CHC", "formula": "C3H4", "face": "Ir(111)", "about": "Part of a network of reactions for the thermal atomic layer deposition of Ir on itself. The slab was cut from the crystal at rev-vdW-DF2's lattice (a = 3.859 Å), and is 11.1 Å thick, with its lowest 67% of atoms held. In rev-vdW-DF2's tests of this slab with Cl, CO and an adatom, a finer k-mesh than the energies' moved an energy of adsorption by up to 0.02 eV (1.0%), a wider cell (where the site was the same) by 0.05 eV (2.3%), and more held layers by 0.06 eV (2.9%), where the percentages are of those energies' mean size.", "method": "Plane-wave PAW DFT. rev-vdW-DF2 made the structures and vibrations, from starts that learned potentials proposed, and r²SCAN+rVV10, optB88-vdW and RPBE are single points on those structures. optB88-vdW is close kin to rev-vdW-DF2, so their agreement shows little, and RPBE has no dispersion, so it binds large fragments too weakly. A star marks what is adsorbed. Each fragment is alone in its cell on a clean face, where a film that grows is crowded and rough. Energies are electronic, with no zero-point energy unless they say so. The slab is Ir96, with its lowest 64 atoms held, in a cell of 1.03 nm² by 27.5 Å, with a dipole correction. Its k-mesh is 2×2 shifted for structures and 3×3 shifted for energies, which are extrapolated from a Gaussian smearing of 0.2 eV. Each energy had a search for lower electronic states. rev-vdW-DF2's also tested for a magnet, and the other methods have spin only where it found one. Free molecules and solids were relaxed in rev-vdW-DF2 too, in cells and meshes of their own, and each method has one cutoff for them and the slab. Atoms count as bonded within 1.22 times the sum of their covalent radii plus 0.1 Å, and hollows of different stacking aren't told apart. Wavenumbers are with the slab held still, so by the reduced mass the stretch of a bond to one of its atoms is too low, by up to about half where that atom is much the lighter.", "search": "The learned potential PET-MAD relaxed 48 starts, which were made by docking it at random sites. It then tried 32 changes to the lowest. Another learned potential relaxed 96 more starts. DFT relaxed 2 of the proposed structures.", "known_errors": ["Against 9 binding energies of H, O and small molecules on Ru, Rh and Ir, derived from measurements, the mean absolute error was 0.33 eV (29% of the mean size) in rev-vdW-DF2, 0.49 (43%) in r²SCAN+rVV10, 0.33 (29%) in optB88-vdW and 0.29 (25%) in RPBE. In rev-vdW-DF2, all of them were too strong. RPBE's error is mostly that of NH₃ and two alkanes, which it binds too weakly or not at all. In rev-vdW-DF2, 7 differences between them of over 0.2 eV (0.61 on average) were 25% off, and 100% had the right sign. So rev-vdW-DF2 missed our pass mark (0.2 eV and 25%, with differences under 50% off and 85% right in sign). Trends between faces are barely tested. No measured case had a halogen, a precursor or a large ligand, or was on Mo or a compound.", "A random 75 early fragments were searched again, about three times as hard and from another seed. In rev-vdW-DF2 that found a state over 0.1 eV lower (3% of a mean formation energy) in 6 of them, by at most 0.8 eV. The larger ones among them had had about 50 to 65 starts on PET-MAD, where later ones have 112."], "formation_energy_eV": {"reaction": "3 CH4(g) → CH3CHC* + 4 H2(g)", "rev-vdW-DF2": 1.74, "r²SCAN+rVV10": 1.87, "optB88-vdW": 1.82, "RPBE": 2.8, "range": "1.06 eV, 52% of their mean size (0.13 eV without RPBE)", "signs": "agree"}, "in_rev-vdW-DF2": {"bonded": "C to 3 Ir; C to 1 Ir", "bonds_to_the_slab_Å": {"C1–Ir(s)": [2.0, 2.01, 2.09], "C2–Ir(s)": [2.26]}, "own_bonds_Å": {"C1–C2": 1.42, "C2–H3": 1.1, "C2–C4": 1.5, "C4–H5": 1.1, "C4–H6": 1.1, "C4–H7": 1.1}, "bader_charge_e": -0.27, "bader_charges_e": {"C1": -0.39, "C2": -0.04, "H3": 0.06, "C4": 0.04, "H5": 0.03, "H6": 0.02, "H7": 0.02}, "work_function_eV": {"clean": 5.75, "with_it": 5.16}, "d_band_centre_of_the_bonded_atoms_when_clean_eV": -2.13, "largest_move_of_a_slab_atom_Å": 0.12, "wavenumbers_cm-1": "108 132 205 286 313 409 501 594 839 910 1004 1055 1207 1342 1351 1408 1425 2911 2969 3005 3017", "poses_and_their_eV_above_it_on_the_structures_mesh": [["C to 3 Ir; C to 1 Ir", 0.0], ["C to 3 Ir; C to 1 Ir", 0.07]], "structure_Å": "C1 0.00 0.00 1.30; C2 0.92 -0.51 2.25; H3 1.62 0.23 2.67; C4 0.66 -1.70 3.12; H5 1.60 -2.23 3.35; H6 0.21 -1.37 4.08; H7 -0.04 -2.41 2.64; Ir(s) 1.49 -0.85 0.09; Ir(s) 0.05 1.60 0.09; Ir(s) -1.36 -0.84 0.09"}, "run_times": ["a search for a fragment's poses with the learned potential PET-MAD (103 atoms): 213 s on 16 vCPUs (AMD EPYC).", "relaxations with a learned potential, and not DFT (103 atoms): 13 s on one shared H100.", "rev-vdW-DF2 relaxation of a slab, 3 runs (96 to 103 atoms): 58 to 104 s each on 16 vCPUs (AMD EPYC).", "rev-vdW-DF2 single point on a slab, with a search for lower electronic states, 3 runs (96 to 103 atoms): 30 to 566 s each on 16 vCPUs (AMD EPYC).", "r²SCAN+rVV10 single point on a slab, with a search for lower electronic states, 2 runs (96 to 103 atoms): 206 to 261 s each on 16 vCPUs (AMD EPYC).", "optB88-vdW single point on a slab, with a search for lower electronic states, 2 runs (96 to 103 atoms): 52 to 77 s each on 16 vCPUs (AMD EPYC).", "RPBE single point on a slab, with a search for lower electronic states, 2 runs (96 to 103 atoms): 39 to 51 s each on 16 vCPUs (AMD EPYC).", "rev-vdW-DF2 force constants of an adsorbate by finite differences in the DFT code, 2 runs (103 atoms): 418 to 521 s each on 16 vCPUs (AMD EPYC)."]}